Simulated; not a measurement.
{"formula": "Co8Ni", "space_group": "I4/mmm", "property": "relaxed structure and formation energy", "method": {"name": "r²SCAN", "program": "dft", "known_error": "On magnetic metals in our tests, it missed measured formation enthalpies by 0.08 eV per atom and volumes by 2% on average. Its competing phases and elements may have used one too. Put on one zero, their energies agreed within 0.13 meV per atom in nine of ten, but about one magnetic run in fifty ended in another state."}, "notes": ["A learned potential took the relaxation's first steps, and DFT finished it. No distortion of lower symmetry was looked for, except any that an order of spins or orbitals brings, so the crystal may be unstable against one.", "The hull is built from a list of measured and predicted phases of these elements, in the same method. Most of those were relaxed by a learned potential and then loosely by DFT, which in a few left the potential's cell as it was.", "In our tests the cohesive energies of 22 transition metals missed by 0.4 eV per atom on average, and a compound carries its elements' errors in proportion.", "The states at the Fermi level are averaged over about 0.1 eV.", "A label such as Co1 counts that element's sites, in the structure's order.", "The formation energy is relative to ferromagnetic fcc Co (lower in r²SCAN than its usual form) and ferromagnetic fcc Ni.", "Our list of phases has no other structure of this formula, so none was compared.", "r²SCAN puts the magnetic metals Cr, Fe and Co too low in energy beside many of their compounds, so one that has been made can seem unstable, most of all where that element is among its competing phases. In our tests, the formation energies of CoSb, Co₂P, Zr₂Co, HfCo₂, FeGe, FeSi and Cr₃Si lay about 0.1 to 0.2 eV per atom above measured ones, but those of Pt's alloys with Cr or Fe (CrPt₃, FePt, FePt₃ and Fe₃Pt) lay about as far below.", "r²SCAN can give a metal moments that are too large, or that the real one lacks, and can choose the wrong order."], "structure": {"cell": {"a": 7.453, "c": 3.506}, "sites": [["Co", "8h", 0.3335, 0.3335, 0], ["Co", "8i", 0.3328, 0, 0], ["Ni", "2a", 0, 0, 0]], "relaxed_in": "r²SCAN", "before_relaxation": {"source": "a calculated one from the Alexandria database", "space_group": "I4/mmm", "cell": {"a": 7.464, "c": 3.517}, "sites": [["Co", "8h", 0.3326, 0.3326, 0], ["Co", "8i", 0.3338, 0, 0], ["Ni", "2a", 0, 0, 0]]}}, "values": {"formation_energy_eV_per_atom": 0.008, "energy_above_hull_meV_per_atom": 18, "cohesive_energy_eV_per_atom": 4.71, "band_gap_eV": 0.0, "states_at_fermi_level_per_eV_per_atom": 0.75, "unenhanced_sommerfeld_coefficient_mJ_per_K2_per_mol_of_atoms": 1.76, "density_g_per_cm3": 9.04, "volume_Å3_per_atom": 10.82, "magnetic_order": "ferromagnetic", "kind_of_order_is_decided_in_this_method": true, "net_moment_μB_per_formula_unit": 15.61, "dimensions_of_bonding": 3, "is_polar": false, "nearest_neighbours_Å": {"Co–Co": 2.48, "Co–Ni": 2.48}, "neighbours": {"Co1": "10 Co (8 at 2.48 and 2 at 2.49 Å) and 2 Ni at 2.48 Å [cuboctahedron]", "Co2": "11 Co (4 at 2.48 and 7 at 2.49 Å) and 1 Ni at 2.48 Å [cuboctahedron]", "Ni": "12 Co at 2.48 Å [cuboctahedron]"}, "shortest_distances_of_other_pairs_Å": {"Ni–Ni": 3.51}, "lowest_mixture_of_other_formulas": [{"formula": "Co", "share_of_atoms": 0.556}, {"formula": "Co3Ni", "space_group": "P6_3/mmc", "share_of_atoms": 0.444, "formation_energy_eV_per_atom": -0.021, "structure_is_from": "the Materials Project"}], "energy_above_that_mixture_meV_per_atom": 18}, "notes_on_the_results": {"notes": ["The relaxed crystal is itself among the listed phases, one from Alexandria."]}, "run_times": {"relaxation_and_ground_state": ["The learned potential PET-OMat, first guess at the structure, which DFT may not use (9 atoms): 9 s on 4 vCPUs (AMD EPYC).", "r²SCAN single point, 12 runs: from 5 s (9 atoms, 81 k-points, spin-polarised) to 72 s (36 atoms, 250 k-points, spin-polarised) on 4 vCPUs, summing to 5.7 min.", "r²SCAN single point (36 atoms, 96 k-points, spin-polarised, light settings): 30 s on 16 vCPUs (Intel Xeon).", "r²SCAN relaxation, 4 runs (spin-polarised): from 20 s (9 atoms, 375 k-points, 6 steps) to 2.5 min (36 atoms, 96 k-points, 8 steps) on 4 vCPUs (Intel Xeon), summing to 5.0 min.", "r²SCAN relaxation (18 atoms, 180 k-points, spin-polarised, 7 steps): 24 s on 16 vCPUs (AMD EPYC).", "r²SCAN single point, 3 runs (spin-polarised, light settings): from 29 s to 2.5 min (both of those: 9 atoms, 320 k-points) on 4 vCPUs, summing to 5.3 min.", "r²SCAN single point (18 atoms, 160 k-points, spin-polarised, light settings): 52 s on one H100 GPU.", "r²SCAN single point, with its SCF unconverged (18 atoms, 160 k-points, spin-polarised, light settings): 3.1 min on 4 vCPUs (Intel Xeon 6975P-C).", "r²SCAN single point with band energies (9 atoms, 1,029 k-points, bands at 229 k-points, spin-polarised): 53 s on 4 vCPUs (Intel Xeon 6975P-C).", "Together these used 95 vCPU-minutes and 52 s of an H100."]}}